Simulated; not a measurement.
{"formula": "Ho4GaSbS9", "space_group": "Aea2", "property": "orbital make-up of the electronic states", "method": {"name": "r²SCAN, with Löwdin's projections of the states", "program": "our DFT code", "known_error": "In our tests on 61 crystals, our DFT code and VASP agreed within 0.05 eV on a centre and 1 point on a share nine times in ten, but another choice of orbitals often changes a share by 10 to 60% of itself, and typically moves a centre by 0.1 eV, or by 0.3 for an early metal's d and 0.7 for a metal's p."}, "notes": ["Our DFT code projects the states on free atoms' orbitals, made orthogonal by Löwdin's method, and our own script averages over energy, so counts and shares are approximate.", "A shell's centre is the mean energy of the middle 80% of its filled states, over all its element's atoms, and its marks are the means around their 10% and 90% points. Its count includes its share of the bonds, so a formally empty shell has one too.", "Energies are from the valence-band top, and states are counted down to −17 eV. A shell may have gaps between its marks, so its centre is a mean and needn't be a level. Weight in a distant band can pull a mark far out, and the centre too.", "The shares of the highest filled and the lowest empty state are means over any states that are degenerate with them. Those within 0.3 eV can differ, since a flatter band nearby can outweigh that state.", "The rest of the states lies in shells that aren't named, such as most elements' outer s, or in no orbital, as between the atoms. Most metals' empty p shells aren't projected on, so their neighbours' counts and shares take in part of that weight.", "The d shell of Ho is wide enough to take in part of the neighbours' states, so its weight in the filled states can be too high.", "These states are calculated without spin–orbit coupling, which would split Sb 5p.", "The remaining notes are on the crystal's structure and ground state.", "Ho is calculated as trivalent, with its 4f electrons held in the core, so their moment and levels are left out. Its PAW file is pslibrary's, regenerated with an added f projector that was set by agreement with VASP.", "The gap in r²SCAN is usually too narrow, but the 4f levels that are left out, above all Pr's and Tb's, can really lie inside a wide gap, and make the real one narrower still.", "The ground state's values with spin–orbit coupling are our DFT code's without it, plus the changes that VASP finds in r²SCAN, since our DFT code can't add it with our PAW files that hold 4f electrons in the core."], "structure": {"cell": {"a": 13.445, "b": 13.798, "c": 14.046}, "sites": [["Ho", "8b", 0.0994, 0.1713, 0], ["Ho", "8b", 0.1039, 0.109, 0.4541], ["Ho", "8b", 0.1873, 0.1656, 0.7192], ["Ho", "8b", 0.189, 0.3899, 0.4923], ["Ga", "8b", 0.0899, 0.3944, 0.2271], ["Sb", "8b", 0.1144, 0.4203, 0.7632], ["S", "4a", 0, 0, 0.0086], ["S", "4a", 0, 0, 0.6333], ["S", "8b", 0.0153, 0.1926, 0.8196], ["S", "8b", 0.0696, 0.2541, 0.5748], ["S", "8b", 0.0822, 0.095, 0.2577], ["S", "8b", 0.0994, 0.4093, 0.9369], ["S", "8b", 0.1887, 0.2998, 0.1321], ["S", "8b", 0.1964, 0.4866, 0.3165], ["S", "8b", 0.244, 0.2318, 0.3877], ["S", "8b", 0.2461, 0.0577, 0.0715]], "relaxed_in": "r²SCAN", "starting_structure": "a measured one from the Crystallography Open Database"}, "values": {"filled_shells": {"Ho 5d": {"electrons_per_atom": 1.8, "centre_eV": null, "lower_mark_eV": null, "upper_mark_eV": -1.0}, "Ga 4s": {"electrons_per_atom": 0.9, "centre_eV": -7.56, "lower_mark_eV": -13.1, "upper_mark_eV": -4.2}, "Ga 4p": {"electrons_per_atom": 1.7, "centre_eV": null, "lower_mark_eV": null, "upper_mark_eV": -1.8}, "Sb 5s": {"electrons_per_atom": 1.8, "centre_eV": -7.95, "lower_mark_eV": -13.6, "upper_mark_eV": -1.3}, "Sb 5p": {"electrons_per_atom": 2.4, "centre_eV": null, "lower_mark_eV": null, "upper_mark_eV": -0.9}, "S 3p": {"electrons_per_atom": 4.7, "centre_eV": -2.08, "lower_mark_eV": -4.3, "upper_mark_eV": -0.5}}, "shares_within_0.3_eV_of_the_valence_band_top_percent": {"S 3p": 87, "Ho 5d": 5, "Sb 5p": 4, "Sb 5s": 2, "the rest": 2}, "shares_within_0.3_eV_of_the_conduction_band_bottom_percent": {"Ho 5d": 43, "Sb 5p": 22, "S 3p": 17, "Ga 4s": 4, "Ga 4p": 1, "Sb 5s": 1, "the rest": 13}, "shares_of_the_highest_filled_state_percent": {"S 3p": 85, "Ho 5d": 5, "Sb 5p": 4, "Sb 5s": 3, "the rest": 2}, "shares_of_the_lowest_empty_state_percent": {"Ho 5d": 50, "S 3p": 13, "Sb 5p": 12, "Ga 4s": 11, "Sb 5s": 2, "Ga 4p": 1, "the rest": 13}}, "ground_state": {"method": "r²SCAN", "program": "our DFT code", "energy_above_hull_meV_per_atom": 0, "magnetic_order_without_4f_moments": "none"}, "notes_on_the_results": {"notes": ["Part of Ho 5d lies far down, among the s bands, which pull its lower mark down to −11.7 eV, and can pull its centre too, which comes out at −3.45 eV, so neither is given as a value.", "Part of Ga 4p lies far down, among the s bands, which pull its lower mark down to −12.3 eV, and can pull its centre too, which comes out at −6.16 eV, so neither is given as a value.", "Part of Sb 5p lies far down, among the s bands, which pull its lower mark down to −11.8 eV, and can pull its centre too, which comes out at −4.04 eV, so neither is given as a value."]}, "run_times": {"this_property": ["Our DFT code, r²SCAN single point with density of states (60 atoms, 3×3×3 k-mesh, 180-point k-mesh for the density of states): 8.8 min on 16 vCPUs (AMD EPYC)."]}}